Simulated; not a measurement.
{"formula": "CaNiIr2Ga4", "space_group": "R-3m", "property": "Bader charges", "method": {"name": "r²SCAN, with Bader's analysis of the density", "program": "our DFT code", "known_error": "In our tests on over 100 crystals, our DFT code's and VASP's mean charges of an element differed by 0.01 e in the median, and by about 0.3 e at most, in perchlorates, where our DFT code's match a calculation with all the electrons."}, "notes": ["Sites are numbered by element in the order of the structure's list, and are given only where an element's atoms differ by 0.05 e or more.", "A Bader charge is not an oxidation state: in a salt it's usually smaller, and in an alloy it also counts how the atoms share the space.", "Our own script averages the atoms' charges, and gives any maximum of the density on a bond between two like atoms of a non-metal or metalloid to those atoms.", "Electrons between the atoms, as in an electride, count as an atom's unless the density has a maximum there.", "The values leave out spin–orbit coupling."], "values": {"mean_charges_e": {"Ca": 1.4, "Ni": -0.06, "Ir": -1.38, "Ga": 0.35}, "charges_of_unlike_sites_e": {"Ga1": 0.65, "Ga2": 0.05}, "mean_basin_volumes_Å3": {"Ca": 14.5, "Ni": 11.3, "Ir": 23.4, "Ga": 15.0}}, "structure": {"cell": {"a": 4.176, "c": 26.357}, "sites": [["Ca", "3a", 0, 0, 0], ["Ni", "3b", 0, 0, 0.5], ["Ir", "6c", 0, 0, 0.2314], ["Ga", "6c", 0, 0, 0.1341], ["Ga", "6c", 0, 0, 0.4046]], "relaxed_in": "r²SCAN", "starting_structure": "a calculated one from the Alexandria database"}, "ground_state": {"method": "r²SCAN", "program": "our DFT code", "energy_above_hull_meV_per_atom": 73, "magnetic_order": "none"}, "run_times": {"this_property": ["Our DFT code, r²SCAN single point with Bader charges (8 atoms, 722 k-points): 31 s on 4 vCPUs (Intel Xeon)."]}}